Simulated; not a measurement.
{"step": "Ru(CH2CHCH2)* + O* → Ru* + CH2CHCH2O*", "face": "Ru(0001)", "about": "Part of a network of reactions for the thermal atomic layer deposition of Ru on itself. The slab was cut from the crystal at rev-vdW-DF2's lattice (a = 2.711, c = 4.276 Å), and is 6.4 Å thick, with its lowest 50% of atoms held. In rev-vdW-DF2's tests of this slab with Cl, CO and an adatom, a finer k-mesh than the energies' moved an energy of adsorption by up to 0.01 eV (0.5%), a wider cell (where the site was the same) by 0.01 eV (0.6%), and more held layers by 0.07 eV (3.3%), where the percentages are of those energies' mean size.", "method": "Plane-wave PAW DFT in our DFT code. rev-vdW-DF2 made the structures and vibrations, from starts that learned potentials proposed, and r²SCAN+rVV10, optB88-vdW and RPBE are single points on those structures. optB88-vdW is close kin to rev-vdW-DF2, so their agreement shows little, and RPBE has no dispersion, so it binds large fragments too weakly. A star marks what is adsorbed. Each fragment is alone in its cell on a clean face, where a film that grows is crowded and rough. Energies are electronic, with no zero-point energy unless they say so. The slab is Ru64, with its lowest 32 atoms held, in a cell of 1.02 nm² by 25 Å, with a dipole correction. Its k-mesh is 2×2 shifted for structures and 3×3 shifted for energies, which are extrapolated from a Gaussian smearing of 0.2 eV. Each energy had a search for lower electronic states. rev-vdW-DF2's also tested for a magnet, and the other methods have spin only where it found one. Wavenumbers are with the slab held still, so by the reduced mass the stretch of a bond to one of its atoms is too low, by up to about half where that atom is much the lighter. Reactants and products are each at their lowest found, and apart, from runs that aren't among those timed here. Atoms count as bonded within 1.22 times the sum of their covalent radii plus 0.1 Å, and hollows of different stacking aren't told apart.", "search": "The learned potential PET-MAD began 64 scans, and refined the lowest. Another learned potential climbed from 32 copies of the lowest tops. DFT tried 2 of the lowest paths, and a lower one may exist. Moves between sites and conformers are taken to be faster than the step. One calculator jumped between all these structures, which is the likely cause of any warning on its trajectory's energy.", "known_errors": ["Against 15 barriers of small molecules on Ru, Rh, Ir and NiAl, derived from measurements (three are those of functionals that match molecular beams, one of them RPBE), the mean absolute error was 0.41 eV (46% of the mean size) in rev-vdW-DF2, 0.50 (55%) in r²SCAN+rVV10, 0.35 (39%) in optB88-vdW and 0.16 (18%) in RPBE. On average rev-vdW-DF2 put the 7 from the gas 0.56 eV (77%) too low, the 5 splittings on the surface 0.29 eV (31%) too low and the 3 recombinations 0.28 eV (22%) too high. In rev-vdW-DF2, 29 differences between them of over 0.2 eV (0.87 on average) were 58% off, and 86% had the right sign. So rev-vdW-DF2 missed our pass mark (0.2 eV and 25%, with differences under 50% off and 85% right in sign). RPBE met it. Trends between faces are barely tested. No measured case had a halogen, a precursor or a large ligand, or was on Mo or a silicide.", "In all 26 whole reactions that were checked against tabulated enthalpies (of metal halides, carbonyls and RuO₄), all four methods put the way from the gaseous precursor to the film too far uphill, by a mean 1.6 to 1.9 eV a molecule (47% to 57% of the mean size). Their spread doesn't show this error, and how it's shared among the steps is unknown.", "A random 162 steps were searched again on PET-MAD alone, about three times as hard and from another seed. In rev-vdW-DF2 its top was over 0.1 eV lower (about 14% of a typical barrier) in 24, and that much higher in 11. Only 10 of the lower ones were converged saddles that lead to the products, and those were at most 0.5 eV lower.", "As a test of the program alone, VASP made r²SCAN+rVV10 single points on the same structures for 1099 steps of smaller fragments without spin. Its barriers differed from our DFT code's by a mean 0.004 eV (0.6% of their mean size), and by at most 0.03."], "outcome": "The top is a saddle that was converged on DFT's forces, with a negative curvature along its mode. DFT relaxations from its two sides gave the structures before and after it. Those could stop at 0.05 eV/Å, so either may be a shelf and no true minimum. It's the highest point of a path of several stages, not all of which DFT followed.", "top_above_the_reactants_eV": {"rev-vdW-DF2": 2.09, "r²SCAN+rVV10": 2.22, "optB88-vdW": 2.04, "RPBE": 2.35, "range": "0.31 eV, 14% of their mean size (0.18 eV without RPBE)"}, "reaction_energy_eV": {"rev-vdW-DF2": 0.89, "r²SCAN+rVV10": 0.94, "optB88-vdW": 1.0, "RPBE": 1.36, "range": "0.47 eV, 45% of their mean size (0.11 eV without RPBE)", "signs": "agree"}, "rates": {"about": "By transition-state theory, at kT/h over the highest in free energy of the top and the two sides, with no tunnelling, diffusion or count of equivalent paths. Where two fragments meet, a constant is per site, and is to be multiplied by both coverages. The adsorbate's atoms vibrate harmonically on a rigid slab, with imaginary modes and those under 50 cm⁻¹ raised to that, which understates the entropy of what is loosely bound.", "°C": [200, 300, 400], "forward": {"rev-vdW-DF2_zero_point_change_to_the_top_eV": 0.03, "rev-vdW-DF2_prefactor_over_the_top_at_300_°C_per_s": "2.2e+12", "log10_rate_constant_per_s": {"rev-vdW-DF2": [-10.2, -6.2, -3.5], "r²SCAN+rVV10": [-11.6, -7.4, -4.5], "optB88-vdW": [-9.6, -5.8, -3.1], "RPBE": [-12.9, -8.5, -5.4], "range": [3.3, 2.7, 2.3], "range_without_RPBE": [2.0, 1.6, 1.4]}}, "backward": {"rev-vdW-DF2_zero_point_change_to_the_top_eV": 0.03, "rev-vdW-DF2_prefactor_over_the_top_at_300_°C_per_s": "3.8e+13", "log10_rate_constant_per_s": {"rev-vdW-DF2": [0.4, 2.8, 4.4], "r²SCAN+rVV10": [-0.5, 2.0, 3.8], "optB88-vdW": [2.2, 4.2, 5.7], "RPBE": [2.7, 4.6, 6.0], "range": [3.2, 2.6, 2.2], "range_without_RPBE": [2.7, 2.2, 1.9]}}}, "in_rev-vdW-DF2": {"apart": {"Ru(CH2CHCH2)*": "Ru to 3 Ru", "O*": "O to 3 Ru", "Ru*": "Ru to 3 Ru", "CH2CHCH2O*": "C to 3 Ru; C to 1 Ru; O to 2 Ru"}, "along_the_path": {"before": {"eV_against_the_top_on_the_structures_mesh": -1.17, "parting_Ru1–C2_Å": 2.14, "forming_C7–O10_Å": 1.46, "bonded": "Ru to 3 Ru; O to 3 Ru"}, "top": {"eV_against_the_top_on_the_structures_mesh": 0.0, "parting_Ru1–C2_Å": 3.04, "forming_C7–O10_Å": 1.45, "bonded": "Ru to 3 Ru; O to 3 Ru"}, "after": {"eV_against_the_top_on_the_structures_mesh": -0.67, "parting_Ru1–C2_Å": 4.27, "forming_C7–O10_Å": 1.44, "bonded": "Ru to 3 Ru; C to 2 Ru; C to 1 Ru; O to 2 Ru"}}, "at_the_top": {"bonds_to_the_slab_Å": {"Ru1–Ru(s)": [2.33, 2.36, 2.47], "O10–Ru(s)": [2.13, 2.16, 2.27]}, "own_bonds_Å": {"C2–C5": 1.34, "C5–C7": 1.5, "C7–O10": 1.45}, "bader_charge_e": -0.54, "bader_charges_e": {"Ru1": -0.04, "C2": -0.08, "C5": -0.04, "C7": 0.46, "O10": -1.0}, "work_function_eV": {"clean": 5.3, "with_it": 4.26}, "d_band_centre_of_the_bonded_atoms_when_clean_eV": -1.46, "largest_move_of_a_slab_atom_Å": 0.18, "wavenumbers_cm-1": "61i 58 102 114 116 127 210 218 288 330 407 425 671 879 894 895 929 948 1107 1196 1247 1290 1379 1425 1594 2899 2921 2962 3034 3104", "structure_Å": "Ru1 0.00 0.00 1.71; C2 2.27 1.38 3.19; H3 1.50 0.65 3.50; H4 3.29 1.01 3.15; C5 1.95 2.67 2.98; H6 2.74 3.39 2.75; C7 0.55 3.19 2.97; H8 0.48 4.18 3.45; H9 -0.15 2.49 3.45; O10 0.11 3.36 1.60; Ru(s) -1.51 -0.73 0.06; Ru(s) 1.47 -0.72 0.05; Ru(s) -0.01 1.84 0.07; Ru(s) -1.36 4.07 0.01; Ru(s) 1.31 4.06 -0.02"}}, "run_times": ["a search for a fragment's poses with the learned potential PET-MAD (73 atoms): 487 s on 16 vCPUs (AMD EPYC).", "a search for a step's saddles with the learned potential PET-MAD (74 atoms): 3,872 s on 16 vCPUs (AMD EPYC).", "rev-vdW-DF2 search for a saddle and its ends in our DFT code, with the learned potential PET-MAD choosing the steps (74 atoms): 798 s on 16 vCPUs (AMD EPYC).", "rev-vdW-DF2 relaxation of a slab in our DFT code (64 atoms): 29 s on 16 vCPUs (AMD EPYC).", "rev-vdW-DF2 single point on a slab in our DFT code, with a search for lower electronic states, 3 runs (64 to 74 atoms): 18 to 423 s each on 16 vCPUs (AMD EPYC).", "r²SCAN+rVV10 single point on a slab in our DFT code, with a search for lower electronic states, 2 runs (64 to 74 atoms): 115 to 491 s each on 16 vCPUs (AMD EPYC, Intel Xeon).", "optB88-vdW single point on a slab in our DFT code, with a search for lower electronic states, 2 runs (64 to 74 atoms): 35 to 222 s each on 16 vCPUs (AMD EPYC, Intel Xeon).", "RPBE single point on a slab in our DFT code, with a search for lower electronic states, 2 runs (64 to 74 atoms): 31 to 253 s each on 16 vCPUs (AMD EPYC, Intel Xeon).", "searches for saddles and their ends with a learned potential, and not DFT (74 atoms): 27 s on one shared H100.", "rev-vdW-DF2 force constants of an adsorbate by finite differences in our DFT code, 2 runs (74 atoms): 488 to 1,085 s each on 16 vCPUs (AMD EPYC, Intel Xeon)."]}